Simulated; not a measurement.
{"subject": "A step of wet etching: the Ge–Ge bond of GeH(GeH₃)(OH)–GeH₃, attacked in water by H₂O₂ with HCl, as an oxidant, with 3 further water molecules", "context": "The cluster is a free molecule that stands for one site of germanium, with no lattice to hold it. The etchant is met in the SC-2 clean. Clusters and etchants are crossed systematically, so this needn't be a workable etch, and one step's rate isn't a film's etch rate.", "cluster_smiles": "[OH][GeH:1]([GeH3])[GeH3:2]", "etchant_smiles": "[OH:3][OH:4].Cl", "numbered_atoms": "1 is the centre, 2 leaves it, and 3 or an atom like it attacks, and parts from 4. Protons on N, O, S and halogens are free to move, so the names are of the starting forms.", "total_charge": 0, "method": {"search": "A learned potential (OrbMol-v2), with a correction for the solvent that we fitted to DFT, searched at random for the complexes, intermediates and saddles, with protons passing directly or by way of the other molecules. It kept only paths on which the named etchant breaks the named bond, though a water may bind the centre too, and which leave the cluster's other bonds whole. So an attack by another of the molecules, on another bond or on a capping group may be faster. Most of that search ran on a quicker network that we taught to copy the potential, which then refined the lowest. All structures are closed shells, so no path by way of radicals, or of the solid's own electrons and holes, was searched.", "structures_and_vibrations": "B3LYP-D4 in PySCF, in a C-PCM continuum of water with SMD's radii (but at least 2 Å for metals), then converged the lowest candidates, followed each saddle downhill to both its ends by relaxations in short steps, and gave the vibrations, by differences of its forces. Its basis is def2-SVP on H to F, and def2-TZVP on heavier atoms without the main groups' f functions, with diffuse functions on N, chalcogens and halogens. Every structure, vibration and energy here is from DFT or beyond. ", "energies": "Final energies are single points by PySCF, in the def2-TZVPD basis with density fitting, in SMD's continuum of water at 25 °C, with SMD18's radii for Br and I and at least 2 Å for each metal. Elements past Kr have def2's scalar-relativistic core potentials, and there is no other relativity, no spin–orbit coupling and no counterpoise correction. The second continuum is C-PCM, with 1.2 times the van der Waals radii (1.32 Å for H, and at least 2.4 Å for metals) and no surface tensions. The values in a vacuum are on the same structures. There most ions with two or more negative charges don't bind their last electrons, which only the basis holds in. CCSD(T) is a composite estimate of its basis limit in a vacuum, with ωB97M-V's solvation energy added: Hartree–Fock in quadruple zeta, MP2's correlation extrapolated from triple and quadruple zeta (both by PySCF), and Psi4's DLPNO-CCSD(T) less its local MP2 in triple zeta, with its normal cut-offs, but for a tight one on pairs and looser ones on triples. The bases are jun-cc-pV(n+d)Z for H, B to F and Al to Cl, cc-pwCVnZ for the d block, and aug-cc-pwCVnZ less its highest diffuse shell for the heavier p block, with core potentials from Cu on. The d block's outer cores and the heavier p block's d shells are correlated, and other cores are frozen. On 14 small reactions of ours, the local approximation was 0.014 eV (0.6% of their mean size) from canonical CCSD(T) on average, and at most 0.04 eV (3%), and bound every complex a little too weakly.", "charges_and_bond_orders": "Charges, Wiberg's bond orders (both in intrinsic atomic orbitals) and frontier levels are ωB97M-V's in SMD. Atoms are numbered by their lines in that point's own structure, and angles are in degrees.", "free_energies": "A free energy adds to each method's energy the zero-point and thermal terms of a rigid rotor and harmonic oscillator, with Grimme's free-rotor entropy for soft modes, at 1 mol/L. Each state is the lowest arrangement that was found for it, with no symmetry number or entropy of conformers, so values are for one bond. Changes of conformer and of hydrogen bonds, the moves of protons away from an intermediate's centre or within the reactants' and products' complexes, and a metal's uptake of water are all taken to be fast.", "barriers_and_rates": "The barrier is the largest rise in free energy along the path, from the separate reactants, their complex, or any intermediate that is reached before that rise's top. B3LYP-D4, with estimated thermal terms, judges which minima off the path are so reached. But where such a minimum seemed deep enough to raise the barrier, and its way in lay within about 30 kJ/mol of that top, ωB97M-V at 25 °C settles it for all methods. Every method's barrier is along the path that is lowest by ωB97M-V, which needn't be its own lowest. Rates are Eyring's, with no tunnelling or recrossing. The continuum is that of pure water at 25 °C at every temperature, which is a rough stand-in for a hot or concentrated bath, and its own entropy is counted in the energy. Bringing molecules together costs a gas's entropy here, so a barrier from the separate reactants probably grows too fast with temperature, by roughly 15 kJ/mol in 100 K, and these rates give no reliable activation energy."}, "known_errors": "These calculations missed their check against measurements, in every method. On 31 measured rates of molecules in water, ωB97M-V's barriers are 13 kJ/mol (17%) off on average, which is over a hundredfold in rate. It orders 49 of 53 clearly different pairs of molecules' rates rightly, but its differences are about as far off as the measured ones are large. Against 19 etch rates of Si, Ge and their compounds, each taken as one site's barrier, it's 27 kJ/mol (30%) off, and orders only 16 of 21 clear pairs rightly, so it doesn't predict selectivities. Its 22 activation energies are 30 kJ/mol (51%) too low on average. No molecule tested an oxidation, fluoride's attack on Si, or any bond of Si or Ge but Si–O, and nothing tested HfO₂, ZrO₂, a low-k film or any III–V compound but AlN. For bonds of Ge, ωB97M-V rightly makes SiGe slower than Si in TMAH, but with a barrier 40 kJ/mol (46%) too high. That of Ge in H₂O₂ is 57 (83%) too high, which wrongly makes it slower than Si there, though it really etches far faster. In our oxidations by peroxides, ωB97M-V is on average 14 kJ/mol (about 12% of the barrier) above CCSD(T) at 100 highest saddles whose O–O is over 1.7 Å, by up to 49, but on average level with it at 292 shorter ones. So a barrier with a long O–O is probably too high, and its choice between two mechanisms with unlike O–O lengths is unreliable. The products' complex is the lowest oxidised form that was found, which may lie further steps beyond the last saddle. In our own tests, three new searches in place of the one, with an earlier and less thorough way of following them up, moved 102 barriers by 4 kJ/mol (6%) on average, 13 of them by over 10, and by at most 26. Converging and vibrating the structures again in a triple-zeta basis on every atom moved 21 smaller cases' barriers by 1.2 kJ/mol (1.4%) on average, and by at most 4. The forces leave out the grid's response. Adding it, on a finer grid, moved 34 structures' free energies by 0.3 kJ/mol on average (0.4% of a typical barrier), and by at most 3.", "separate_reactants": {"about": "The zero of every level is the cluster alone at 1 mol/L, and the etchant together with its waters at 1 mol/L, each in the continuum. That leaves out the coming together of Cl⁻, H₃O⁺ and H₂O₂ from a dilute bath, whose free energy is +42 kJ/mol by ωB97M-V at 1 mol/L, from three waters round each.", "cluster": {"centre": "Ge2", "centre's_charge": 0.59, "centre's_neighbours": [{"atoms": "Ge2–Ge4", "group": "GeH₃, which leaves", "length_ang": 2.443, "bond_order": 0.96, "charge": 0.25}, {"atoms": "Ge2–O1", "group": "OH", "length_ang": 1.845, "bond_order": 0.73, "charge": -0.89, "hydrogen_bonds_accepted": 0, "angle_from_the_leaving_atom": 108}, {"atoms": "Ge2–Ge3", "group": "GeH₃", "length_ang": 2.444, "bond_order": 0.96, "charge": 0.25, "angle_from_the_leaving_atom": 114}, {"atoms": "Ge2–H6", "group": "H", "length_ang": 1.544, "bond_order": 0.95, "charge": -0.09, "angle_from_the_leaving_atom": 112}], "highest_filled_eV": -9.004, "lowest_empty_eV": 1.026}, "etchant_with_its_waters": {"molecules": "H₂O₂ + Cl⁻ + H₃O⁺ + 2 H₂O", "highest_filled_eV": -9.955}}, "mechanism": "oxidation in several steps", "lowest_path_found": [{"point": "the reactants' complex", "molecules": "Ge₃H₉O⁺ + H₂O₂ + Cl⁻ + 3 H₂O", "free_energy_at_25_C_kJ_per_mol": {"ωB97M-V": 2.4, "PBE0-D3(BJ)": 1.1, "r²SCAN-D4": 5.4, "LC-ωPBE-D3(BJ)": 1.7, "ωB97M-V in C-PCM": 18.3}, "energy_without_thermal_terms_by_ωB97M-V_kJ_per_mol": -55.9, "centre": "Ge2", "centre's_charge": 0.54, "centre's_neighbours": [{"atoms": "Ge2–Ge4", "group": "GeH₃, which leaves", "length_ang": 2.441, "bond_order": 0.98, "charge": 0.29}, {"atoms": "Ge2–O1", "group": "OH₂", "length_ang": 1.924, "bond_order": 0.58, "charge": -0.68, "hydrogen_bonds_accepted": 0, "angle_from_the_leaving_atom": 104}, {"atoms": "Ge2–Ge3", "group": "GeH₃", "length_ang": 2.439, "bond_order": 0.98, "charge": 0.3, "angle_from_the_leaving_atom": 119}, {"atoms": "Ge2–H12", "group": "H", "length_ang": 1.542, "bond_order": 0.95, "charge": -0.07, "angle_from_the_leaving_atom": 113}]}, {"point": "held point 1", "what": "No lower saddle was found for this part, in which Ge2–O6 forms. In its place this is the structure relaxed with Ge2–O6 held apart, from which DFT falls to the bonded side when it's let go.", "force_left_on_that_bond_eV_per_ang": 0.11, "free_energy_at_25_C_kJ_per_mol": {"ωB97M-V": 14.1, "PBE0-D3(BJ)": 20.7, "r²SCAN-D4": 24.5, "LC-ωPBE-D3(BJ)": 13.4, "ωB97M-V in C-PCM": 16.1}, "energy_without_thermal_terms_by_ωB97M-V_kJ_per_mol": -29.9, "centre": "Ge2", "centre's_charge": 0.52, "centre's_neighbours": [{"atoms": "Ge2–Ge4", "group": "GeH₃, which leaves", "length_ang": 2.443, "bond_order": 0.97, "charge": 0.28}, {"atoms": "Ge2–O1", "group": "OH₂", "length_ang": 1.939, "bond_order": 0.57, "charge": -0.68, "hydrogen_bonds_accepted": 0, "angle_from_the_leaving_atom": 104}, {"atoms": "Ge2–Ge3", "group": "GeH₃", "length_ang": 2.439, "bond_order": 0.97, "charge": 0.3, "angle_from_the_leaving_atom": 117}, {"atoms": "Ge2–O6", "group": "OH(O)", "length_ang": 3.456, "bond_order": 0, "charge": -0.45, "hydrogen_bonds_accepted": 0, "angle_from_the_leaving_atom": 79}, {"atoms": "Ge2–H12", "group": "H", "length_ang": 1.534, "bond_order": 0.96, "charge": -0.05, "angle_from_the_leaving_atom": 117}], "other_imaginary_modes_counted_as_real_per_cm": ["13i"]}, {"point": "intermediate 1", "what": "an adduct", "molecules": "Ge₃H₁₁O₃⁺ + Cl⁻ + 3 H₂O", "free_energy_at_25_C_kJ_per_mol": {"ωB97M-V": 5.4, "PBE0-D3(BJ)": 14.1, "r²SCAN-D4": 12.4, "LC-ωPBE-D3(BJ)": 10.4, "ωB97M-V in C-PCM": 5.8}, "energy_without_thermal_terms_by_ωB97M-V_kJ_per_mol": -50.4, "centre": "Ge2", "centre's_charge": 0.49, "centre's_neighbours": [{"atoms": "Ge2–Ge4", "group": "GeH₃, which leaves", "length_ang": 2.444, "bond_order": 0.96, "charge": 0.29}, {"atoms": "Ge2–O1", "group": "OH₂", "length_ang": 2.153, "bond_order": 0.35, "charge": -0.7, "hydrogen_bonds_accepted": 0, "angle_from_the_leaving_atom": 93}, {"atoms": "Ge2–Ge3", "group": "GeH₃", "length_ang": 2.434, "bond_order": 0.97, "charge": 0.31, "angle_from_the_leaving_atom": 120}, {"atoms": "Ge2–O6", "group": "OH(O)", "length_ang": 2.249, "bond_order": 0.28, "charge": -0.37, "hydrogen_bonds_accepted": 0, "angle_from_the_leaving_atom": 89}, {"atoms": "Ge2–H12", "group": "H", "length_ang": 1.527, "bond_order": 0.95, "charge": -0.06, "angle_from_the_leaving_atom": 121}]}, {"point": "saddle 1", "what": "Between the two ends of its descents, H19 moves from O6 to O9.", "unstable_mode_per_cm": "188i", "that_mode_mostly_changes": ["O6–H19", "O9–H19"], "free_energy_at_25_C_kJ_per_mol": {"ωB97M-V": 25.8, "PBE0-D3(BJ)": 29.0, "r²SCAN-D4": 25.1, "LC-ωPBE-D3(BJ)": 26.9, "ωB97M-V in C-PCM": 21.3}, "energy_without_thermal_terms_by_ωB97M-V_kJ_per_mol": -17.5, "note": "By ωB97M-V, with the thermal terms, it lies under a neighbouring minimum, and so is no barrier from that side.", "centre": "Ge2", "centre's_charge": 0.5, "centre's_neighbours": [{"atoms": "Ge2–Ge4", "group": "GeH₃, which leaves", "length_ang": 2.443, "bond_order": 0.96, "charge": 0.29}, {"atoms": "Ge2–O1", "group": "OH₂", "length_ang": 2.366, "bond_order": 0.23, "charge": -0.74, "hydrogen_bonds_accepted": 0, "angle_from_the_leaving_atom": 90}, {"atoms": "Ge2–Ge3", "group": "GeH₃", "length_ang": 2.435, "bond_order": 0.97, "charge": 0.3, "angle_from_the_leaving_atom": 121}, {"atoms": "Ge2–O6", "group": "O(O)", "length_ang": 2.031, "bond_order": 0.45, "charge": -0.43, "hydrogen_bonds_accepted": 1, "angle_from_the_leaving_atom": 93}, {"atoms": "Ge2–H12", "group": "H", "length_ang": 1.538, "bond_order": 0.94, "charge": -0.08, "angle_from_the_leaving_atom": 120}], "other_changing_bonds": [{"atoms": "O6–H19", "length_ang": 1.3, "bond_order": 0.34}, {"atoms": "O9–H19", "length_ang": 1.13, "bond_order": 0.5}], "other_imaginary_modes_counted_as_real_per_cm": ["12i"]}, {"point": "intermediate 2", "what": "an adduct", "molecules": "Ge₃H₁₀O₃ + Cl⁻ + H₃O⁺ + 2 H₂O", "free_energy_at_25_C_kJ_per_mol": {"ωB97M-V": 28.8, "PBE0-D3(BJ)": 32.5, "r²SCAN-D4": 28.6, "LC-ωPBE-D3(BJ)": 30.3, "ωB97M-V in C-PCM": 26.1}, "energy_without_thermal_terms_by_ωB97M-V_kJ_per_mol": -17.8, "centre": "Ge2", "centre's_charge": 0.51, "centre's_neighbours": [{"atoms": "Ge2–Ge4", "group": "GeH₃, which leaves", "length_ang": 2.442, "bond_order": 0.96, "charge": 0.29}, {"atoms": "Ge2–O1", "group": "OH₂", "length_ang": 2.459, "bond_order": 0.18, "charge": -0.76, "hydrogen_bonds_accepted": 0, "angle_from_the_leaving_atom": 88}, {"atoms": "Ge2–Ge3", "group": "GeH₃", "length_ang": 2.434, "bond_order": 0.97, "charge": 0.3, "angle_from_the_leaving_atom": 120}, {"atoms": "Ge2–O6", "group": "O(O)", "length_ang": 1.99, "bond_order": 0.5, "charge": -0.45, "hydrogen_bonds_accepted": 1, "angle_from_the_leaving_atom": 94}, {"atoms": "Ge2–H12", "group": "H", "length_ang": 1.539, "bond_order": 0.94, "charge": -0.08, "angle_from_the_leaving_atom": 119}]}, {"point": "saddle 2", "what": "Between the two ends of its descents, Ge2–O5 forms, Ge4–O6 forms, Ge2–Ge4 breaks, O5–O6 breaks and H19 moves from O9 to O5.", "unstable_mode_per_cm": "494i", "that_mode_mostly_changes": ["O5–O6", "Ge4–O6"], "free_energy_at_25_C_kJ_per_mol": {"ωB97M-V": 118.2, "PBE0-D3(BJ)": 114.0, "r²SCAN-D4": 87.2, "LC-ωPBE-D3(BJ)": 142.7, "ωB97M-V in C-PCM": 112.4}, "energy_without_thermal_terms_by_ωB97M-V_kJ_per_mol": 72.2, "centre": "Ge2", "centre's_charge": 0.63, "centre's_neighbours": [{"atoms": "Ge2–Ge4", "group": "GeH₃, which leaves", "length_ang": 2.532, "bond_order": 0.75, "charge": 0.33}, {"atoms": "Ge2–O1", "group": "OH₂", "length_ang": 2.191, "bond_order": 0.31, "charge": -0.73, "hydrogen_bonds_accepted": 0, "angle_from_the_leaving_atom": 85}, {"atoms": "Ge2–Ge3", "group": "GeH₃", "length_ang": 2.436, "bond_order": 0.96, "charge": 0.28, "angle_from_the_leaving_atom": 121}, {"atoms": "Ge2–O5", "group": "OH₂(O)", "length_ang": 3.106, "bond_order": 0.06, "charge": -0.42, "hydrogen_bonds_accepted": 0, "angle_from_the_leaving_atom": 98}, {"atoms": "Ge2–O6", "group": "O(O)", "length_ang": 1.92, "bond_order": 0.57, "charge": -0.49, "hydrogen_bonds_accepted": 0, "angle_from_the_leaving_atom": 70}, {"atoms": "Ge2–H12", "group": "H", "length_ang": 1.537, "bond_order": 0.93, "charge": -0.08, "angle_from_the_leaving_atom": 119}], "other_changing_bonds": [{"atoms": "Ge4–O6", "length_ang": 2.601, "bond_order": 0.18}, {"atoms": "O5–O6", "length_ang": 1.688, "bond_order": 0.69}, {"atoms": "O5–H19", "length_ang": 1.036, "bond_order": 0.63}, {"atoms": "O9–H19", "length_ang": 1.508, "bond_order": 0.2}]}, {"point": "the products' complex", "molecules": "Ge₃H₈O₂ + H₃O⁺ + Cl⁻ + 3 H₂O", "free_energy_at_25_C_kJ_per_mol": {"ωB97M-V": -366.5, "PBE0-D3(BJ)": -356.9, "r²SCAN-D4": -364.6, "LC-ωPBE-D3(BJ)": -366.6, "ωB97M-V in C-PCM": -359.4}, "energy_without_thermal_terms_by_ωB97M-V_kJ_per_mol": -428.1, "centre": "Ge2", "centre's_charge": 1.04, "centre's_neighbours": [{"atoms": "Ge2–Ge4", "group": "GeH₃(O), which leaves", "length_ang": 3.274, "bond_order": 0, "charge": 0.82}, {"atoms": "Ge2–O1", "group": "OH", "length_ang": 1.812, "bond_order": 0.76, "charge": -0.86, "hydrogen_bonds_accepted": 1}, {"atoms": "Ge2–Ge3", "group": "GeH₃", "length_ang": 2.436, "bond_order": 0.94, "charge": 0.26}, {"atoms": "Ge2–O5", "group": "O(Ge)", "length_ang": 1.828, "bond_order": 0.7, "charge": -0.89, "hydrogen_bonds_accepted": 1}, {"atoms": "Ge2–H12", "group": "H", "length_ang": 1.54, "bond_order": 0.91, "charge": -0.1}]}], "barrier": {"at_25_C_kJ_per_mol": {"ωB97M-V": 118.2, "PBE0-D3(BJ)": 114.0, "r²SCAN-D4": 87.2, "LC-ωPBE-D3(BJ)": 142.7, "ωB97M-V in C-PCM": 112.4}, "range_over_the_methods_kJ_per_mol": 55.5, "that_range_as_percent_of_ωB97M-V's_barrier": 47, "by_ωB97M-V_it_runs": "from the separate reactants to saddle 2", "its_parts_by_ωB97M-V_kJ_per_mol": {"energy_in_a_vacuum": 134.9, "the_continuum": -62.7, "zero_point_energy": -1.0, "thermal_enthalpy": 5.4, "minus_T_times_entropy": 41.7}, "the_same_rise_by_the_structures'_B3LYP-D4_kJ_per_mol": 100.2}, "rates": [{"celsius": 25, "barrier_by_ωB97M-V_kJ_per_mol": 118.2, "log10_of_the_rate_per_second_with_1_mol_per_L_of_etchant_with_its_parts_together": {"ωB97M-V": -7.9, "PBE0-D3(BJ)": -7.2, "r²SCAN-D4": -2.5, "LC-ωPBE-D3(BJ)": -12.2, "ωB97M-V in C-PCM": -6.9}}, {"celsius": 80, "barrier_by_ωB97M-V_kJ_per_mol": 127.0, "log10_of_the_rate_per_second_with_1_mol_per_L_of_etchant_with_its_parts_together": {"ωB97M-V": -5.9, "PBE0-D3(BJ)": -5.3, "r²SCAN-D4": -1.3, "LC-ωPBE-D3(BJ)": -9.5, "ωB97M-V in C-PCM": -5.0}}], "net_reaction": {"about": "That bond's reaction with the neutral reagent, between separate molecules in the continuum with no explicit water, each at 1 mol/L but for water, which is pure. The path's own products may differ from these, as by taking up water. Against eight measured equilibria, ωB97M-V's net reactions are 28 kJ/mol (109%) too favourable for the four in which HF replaces a borate's OH, and 6 (47%) off on average for the rest.", "smiles": "OO + [OH][GeH]([GeH3])[GeH3] >> O + [OH][GeH]([GeH3])[O][GeH3]", "free_energy_at_25_C_kJ_per_mol": {"ωB97M-V": -367.7, "PBE0-D3(BJ)": -350.6, "r²SCAN-D4": -360.7, "LC-ωPBE-D3(BJ)": -366.3, "CCSD(T)": -373.7, "ωB97M-V in C-PCM": -362.1}, "energy_without_thermal_terms_by_ωB97M-V_kJ_per_mol": -383.4}, "other_saddles_or_held_points": {"about": "These are the structures' own B3LYP-D4 energies, with no thermal terms, above the reactants' complex. None is on the paths above.", "list": [{"between": ["the reactants' complex", "the products' complex"], "is_a_saddle": true, "energy_kJ_per_mol": 127.9, "changing_bonds_ang": ["Ge–Ge 2.58", "Ge–O 2.35", "Ge–O 2.46", "O–O 1.70", "O–H 1.05", "O–H 1.47"]}]}, "starts_in_the_search": 8181, "series": ["Ge(GeH₃)–GeH₃, with H or OH on the centre, in which what changes is the number of OH groups on the centre", "GeH(GeH₃)(OH)–GeH₃ with each etchant"], "structures_ang": {"the separate cluster": ["O 2.057 -0.289 0.924", "Ge 0.764 0.193 -0.300", "Ge -0.419 -1.825 -1.007", "Ge -0.672 1.883 0.724", "H 1.656 -0.690 1.712", "H 1.636 0.779 -1.431", "H -1.472 -1.474 -2.078", "H 0.562 -2.861 -1.594", "H -1.140 -2.458 0.201", "H -1.389 1.284 1.951", "H 0.155 3.101 1.184", "H -1.737 2.357 -0.285"], "the reactants' complex": ["O -0.335 0.021 1.465", "Ge -1.969 0.859 0.888", "Ge -1.299 2.993 -0.085", "Ge -3.029 -0.802 -0.552", "O 2.101 1.721 -0.295", "O 1.981 1.064 0.979", "Cl 1.913 -2.717 -1.333", "O -0.099 -2.475 1.004", "O 3.554 -1.031 0.727", "O 0.752 0.124 -1.942", "H -0.201 0.090 -1.765", "H -2.672 1.010 2.252", "H -0.262 3.679 0.819", "H -0.728 2.776 -1.494", "H -2.571 3.857 -0.169", "H -4.433 -0.287 -0.918", "H -3.140 -2.147 0.188", "H -2.194 -0.983 -1.832", "H 1.555 1.141 -0.904", "H 2.623 0.289 0.907", "H 4.419 -0.817 0.343", "H -0.953 -2.848 0.731", "H 0.507 -2.609 0.230", "H -0.247 -0.987 1.263", "H 3.107 -1.597 0.050", "H 0.545 0.471 1.223", "H 1.075 -0.795 -1.781"], "held point 1": ["O 0.322 -2.088 0.350", "Ge -0.410 -0.368 -0.170", "Ge -2.015 -1.031 -1.883", "Ge 1.547 0.883 -0.928", "O -2.992 2.280 -0.086", "O -1.719 2.813 -0.500", "Cl 1.767 1.201 2.919", "O 1.397 -3.149 -1.769", "O -0.474 3.088 1.850", "O 1.975 -1.787 2.267", "H 0.994 -2.013 1.129", "H -1.011 0.040 1.181", "H -1.295 -1.950 -2.888", "H -2.517 0.228 -2.610", "H -3.201 -1.782 -1.253", "H 2.816 0.213 -0.375", "H 1.576 0.822 -2.469", "H 1.475 2.351 -0.482", "H -3.554 3.074 -0.040", "H -1.225 2.878 0.368", "H 1.716 -2.275 3.064", "H 2.243 -2.722 -1.981", "H 0.802 -2.891 -2.493", "H -1.124 3.109 2.569", "H 0.213 2.441 2.150", "H 0.783 -2.539 -0.433", "H 1.911 -0.824 2.514"], "intermediate 1": ["O -1.644 -1.807 -1.023", "Ge 0.062 -0.500 -0.896", "Ge 0.517 -0.545 -3.287", "Ge 1.254 -2.007 0.613", "O 1.309 2.361 -1.032", "O 1.645 1.056 -0.533", "Cl -1.261 1.048 2.733", "O -0.814 3.130 0.405", "O 1.772 1.313 2.034", "O -2.651 -1.461 1.385", "H -3.599 -1.256 1.401", "H -0.922 0.540 -0.365", "H 1.971 -0.111 -3.540", "H -0.445 0.399 -4.031", "H 0.312 -1.984 -3.795", "H 1.146 -3.424 0.017", "H 2.735 -1.602 0.711", "H 0.613 -1.988 2.010", "H 1.762 1.179 0.477", "H 0.494 2.622 -0.503", "H 0.833 1.176 2.319", "H -0.617 3.965 0.858", "H -0.993 2.485 1.132", "H -1.432 -2.744 -1.170", "H 2.265 0.572 2.422", "H -2.098 -1.748 -0.123", "H -2.212 -0.669 1.782"], "saddle 1": ["O -1.627 -1.736 -1.062", "Ge 0.273 -0.335 -0.903", "Ge 0.705 -1.028 -3.197", "Ge 1.100 -1.662 0.973", "O 1.716 2.001 -1.790", "O 1.805 0.991 -0.762", "Cl -1.705 0.185 3.356", "O -0.588 2.576 1.818", "O 1.882 2.208 1.338", "O -3.189 -1.281 1.067", "H -2.707 -0.832 1.808", "H -0.808 0.733 -0.661", "H 2.163 -0.709 -3.576", "H -0.246 -0.307 -4.171", "H 0.474 -2.547 -3.308", "H 2.226 -2.575 0.447", "H 1.671 -0.757 2.078", "H -0.030 -2.536 1.540", "H 1.886 1.643 0.360", "H 0.940 2.532 -1.527", "H 2.308 3.073 1.206", "H -0.958 1.793 2.311", "H -1.041 2.565 0.959", "H -1.387 -2.676 -1.069", "H 0.886 2.384 1.561", "H -2.201 -1.612 -0.255", "H -3.549 -2.092 1.458"], "intermediate 2": ["O -1.649 -1.761 -1.087", "Ge 0.320 -0.299 -0.914", "Ge 0.690 -1.033 -3.205", "Ge 1.087 -1.669 0.957", "O 1.751 1.998 -1.792", "O 1.829 0.990 -0.758", "Cl -1.701 0.222 3.366", "O -0.592 2.564 1.772", "O 1.862 2.233 1.376", "O -3.175 -1.286 1.090", "H -2.694 -0.825 1.823", "H -0.796 0.733 -0.674", "H 2.122 -0.680 -3.648", "H -0.317 -0.361 -4.159", "H 0.502 -2.560 -3.279", "H 2.175 -2.626 0.431", "H 1.696 -0.788 2.063", "H -0.075 -2.497 1.528", "H 1.902 1.691 0.448", "H 1.034 2.587 -1.486", "H 2.285 3.100 1.245", "H -0.959 1.792 2.290", "H -1.017 2.504 0.901", "H -1.395 -2.697 -1.077", "H 0.839 2.396 1.569", "H -2.201 -1.630 -0.270", "H -3.523 -2.097 1.492"], "saddle 2": ["O -1.069 -1.441 -0.833", "Ge 0.255 -0.164 0.358", "Ge -0.795 1.907 -0.379", "Ge 2.116 -1.222 -0.994", "O 2.003 1.434 2.367", "O 1.960 0.405 1.030", "Cl -4.503 -0.049 -2.840", "O -1.461 -0.457 -3.300", "O 3.074 -0.140 4.050", "O -3.624 -1.128 -0.063", "H -3.677 -0.394 0.569", "H -0.288 -0.910 1.588", "H -0.251 3.079 0.460", "H -2.322 1.814 -0.218", "H -0.452 2.146 -1.861", "H 1.504 -1.233 -2.410", "H 3.487 -0.537 -1.051", "H 2.260 -2.660 -0.463", "H 2.478 0.827 3.058", "H 2.659 2.094 2.072", "H 3.859 -0.588 3.692", "H -1.047 0.421 -3.311", "H -2.432 -0.276 -3.218", "H -2.001 -1.369 -0.477", "H 3.383 0.303 4.858", "H -1.144 -1.108 -1.772", "H -3.970 -0.752 -0.914"], "the products' complex": ["O -0.423 -0.420 1.798", "Ge 1.186 -0.903 1.117", "Ge 2.579 1.045 0.670", "Ge 1.321 -3.341 -1.064", "O 0.766 -1.696 -0.476", "O -1.156 -0.638 -1.739", "Cl -3.151 2.581 0.032", "O -2.710 -0.549 0.277", "O -0.736 2.276 2.000", "O -0.791 1.909 -1.901", "H -1.487 2.449 1.384", "H 1.709 -2.049 2.003", "H 1.908 1.904 -0.415", "H 2.740 1.868 1.959", "H 3.954 0.565 0.174", "H 1.227 -4.297 0.134", "H 0.336 -3.677 -2.189", "H 2.764 -3.177 -1.566", "H -0.330 -1.061 -1.280", "H -1.874 -0.653 -0.993", "H -1.516 2.217 -1.299", "H -2.967 0.404 0.266", "H -1.947 -0.587 0.908", "H -0.494 0.568 1.881", "H 0.012 2.765 1.623", "H 0.033 2.137 -1.439", "H -0.953 0.358 -1.863"]}, "run_times": ["search by a learned potential (OrbMol-v2) plus a model of solvation (27 atoms): 961 s on 32 vCPUs (Intel Xeon).", "convergence of saddles, with the descents to their ends, by B3LYP-D4 in C-PCM water, in PySCF, 4 runs (27 atoms): 927 to 2,657 s each on 16 vCPUs (AMD EPYC, Intel Xeon).", "relaxation of the lowest candidates by B3LYP-D4 in C-PCM water, in PySCF, 4 runs (27 atoms): 305 to 836 s each on 16 vCPUs (AMD EPYC, Intel Xeon).", "vibrations by B3LYP-D4 in C-PCM water, in PySCF, 7 runs (27 atoms): 758 to 1,254 s each on 32 vCPUs (AMD EPYC, Intel Xeon).", "def2-TZVPD single points in PySCF, in four functionals in SMD water, and in ωB97M-V also in C-PCM and a vacuum, 8 runs (27 atoms): 560 to 998 s each on 8 vCPUs (AMD EPYC, Intel Xeon).", "search by a learned potential (OrbMol-v2) plus a model of solvation, 3 runs (12 to 15 atoms): 18 to 351 s each on 16 vCPUs (AMD EPYC).", "relaxation of the lowest candidates by B3LYP-D4 in C-PCM water, in PySCF, 5 runs (3 to 15 atoms): 17 to 292 s each on 4 vCPUs (AMD EPYC, Intel Xeon).", "vibrations by B3LYP-D4 in C-PCM water, in PySCF, 2 runs (12 to 13 atoms): 171 to 214 s each on 16 vCPUs (AMD EPYC, Intel Xeon).", "vibrations by B3LYP-D4 in C-PCM water, in PySCF, 3 runs (3 to 15 atoms): 7 to 344 s each on 4 vCPUs (AMD EPYC).", "search by a learned potential (OrbMol-v2) plus a model of solvation, 2 runs (3 to 4 atoms): 10 to 60 s each on 4 vCPUs (AMD EPYC).", "def2-TZVPD single points in PySCF, in four functionals in SMD water, and in ωB97M-V also in C-PCM and a vacuum, 5 runs (3 to 15 atoms): 18 to 201 s each on 4 vCPUs (AMD EPYC)."]}